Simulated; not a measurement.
{"material": "amorphous C₃₉H₃₄Si₂₇ at 1.795 g/cm³", "family": "covalent amorphous films", "design": {"base": "Si", "second": "C", "second_percent": 39, "third": "H", "third_percent": 34, "fourth": null, "fourth_percent": 0, "packing": 77}, "nominal_atomic_percent": {"C": 39.0, "H": 34.0, "Si": 27.0}, "method": "One cell of this glass, which learned potentials quenched from the melt and DFT then relaxed. One cell's values scatter about the glass's. Springs hindered gas molecules from forming while it was hot, and where there is Si they also hinder any O from bonding to C or H. The density is an input. So fast a quench leaves far more dangling bonds than a real film has, and the composition may really crystallise or unmix. VASP then calculated the cells in r²SCAN+rVV10 at one k-point, without spin. A cell counts as relaxed if no force is over 0.15 eV/Å. A learned potential proposes how the ions follow a strain or a field, and directions in which it slides are pinned. That can leave one cell's modulus a fifth too high. The moduli are Voigt's averages, an upper bound. Neighbours are counted within 0.4 Å of the sum of their covalent radii but not across four-membered rings, and their means are over the atoms other than hydrogen. The mean bond length averages each kind of bond's median, and leaves out bonds to hydrogen. The formation energy is from the elements' crystals and molecules, whose runs had their own cutoff and k-meshes, with no correction. The electrons' responses are plain r²SCAN's. The spectrum is of independent electrons on a finer mesh, with the empty bands raised by HSE06's shift. The index is at 633 nm, from ε∞ in a finite field, with that spectrum's dispersion. A defect's absorption can pull a cell's index below √ε∞.", "check_against_measurements": {"summary": "Against measurements on deposited films, at their measured densities, this method's mean error, and its root-mean-square error in a change, were: Young's modulus 15% high and 31% (9 cases, and 4 with no value); index 31% high and 76% (10 cases, and 7 with no value); dielectric constant κ 4% low and 23% (13 cases, and 1 with no value). Over amorphous materials of all sorts, they were 1% high and 2% for 50 bond lengths, and 1% high and 13% for 53 coordination numbers. The index did no better than predicting no change. No formation energy or thermal conductivity was compared.", "properties": {"Young's modulus": {"bar": "missed, with an error in a change of 31%, against a bar of 22% and 143% for predicting no change", "least_change_taken_as_resolved": "37%"}, "dielectric constant κ": {"bar": "missed, with an error in a change of 23%, against a bar of 15% and 40% for predicting no change", "least_change_taken_as_resolved": "27%"}, "mean bond length": {"bar": "missed, with an error in a change of 2.7% among films, against a bar of 2% and 22% for predicting no change", "least_change_taken_as_resolved": "4%"}, "mean coordination number": {"bar": "missed, with an error in a change of 13% (15% among films), against a bar of 10% and 69% for predicting no change", "least_change_taken_as_resolved": "17%"}}, "failed": {"refractive index": "an error in a change of 76%, against a bar of 3.5% and 18% for predicting no change"}}, "atoms_in_the_cell": {"C": 50, "H": 44, "Si": 35}, "density_g_per_cm3": 1.795, "youngs_modulus_gpa": 98.999, "mean_coordination": 3.976, "mean_bond_length_angstrom": 1.882, "formation_energy_ev_per_atom": 0.037, "pressure_gpa": -2.476, "bulk_modulus_gpa": 52.934, "shear_modulus_gpa": 41.656, "failures": [], "structure_from_the_learned_potential": {"cubic_cell_side_angstrom": 11.462, "positions_angstrom": {"C": [[4.123, 2.396, 5.92], [10.377, 4.62, 11.137], [11.324, 6.022, 8.541], [9.326, 3.025, 5.995], [3.631, 4.266, 3.737], [7.435, 2.513, 2.998], [7.673, 0.06, 4.962], [5.72, 9.336, 9.004], [3.769, 7.088, 2.494], [4.669, 2.576, 11.166], [5.973, 6.092, 4.512], [8.627, 0.703, 8.206], [8.467, 6.016, 8.379], [2.973, 5.246, 0.018], [5.553, 4.91, 1.643], [8.424, 11.351, 1.792], [9.046, 1.75, 11.003], [2.076, 4.88, 1.267], [5.819, 8.61, 0.39], [5.607, 9.554, 6.061], [5.511, 0.319, 3.561], [0.51, 7.271, 10.977], [8.722, 6.864, 9.769], [5.68, 7.207, 11.115], [5.663, 6.202, 8.063], [3.727, 3.851, 8.609], [0.059, 2.983, 3.704], [6.733, 0.203, 10.778], [6.584, 8.843, 3.34], [5.27, 0.899, 8.309], [6.649, 3.3, 7.496], [1.629, 3.437, 6.287], [3.553, 5.692, 6.304], [10.073, 4.419, 5.982], [6.994, 2.477, 1.579], [9.037, 10.045, 10.932], [8.589, 9.967, 1.067], [7.171, 9.158, 8.54], [1.604, 2.73, 9.885], [6.535, 3.186, 4.077], [8.102, 6.961, 1.294], [4.727, 8.318, 5.628], [7.23, 4.459, 10.509], [4.063, 11.058, 10.801], [1.014, 5.167, 9.016], [10.025, 3.459, 8.814], [1.008, 5.758, 4.132], [6.974, 1.129, 5.808], [3.249, 7.076, 9.117], [8.779, 8.479, 5.886]], "H": [[8.814, 11.299, 7.567], [8.489, 2.832, 3.103], [4.299, 2.117, 0.632], [8.679, 11.233, 5.26], [4.95, 8.752, 1.04], [11.094, 1.376, 7.304], [3.444, 3.341, 3.179], [8.642, 7.475, 5.483], [0.091, 6.994, 8.083], [1.139, 6.61, 4.807], [3.227, 10.713, 10.193], [4.79, 0.225, 2.753], [7.799, 6.278, 2.089], [1.607, 1.642, 9.956], [3.158, 7.959, 2.22], [3.446, 10.294, 7.621], [7.061, 6.183, 4.451], [8.15, 6.716, 7.606], [10.03, 1.608, 0.001], [9.661, 2.401, 5.162], [1.948, 1.014, 4.811], [10.74, 3.353, 3.035], [9.533, 5.112, 5.324], [2.156, 0.819, 7.196], [9.838, 9.071, 8.639], [3.669, 8.522, 5.818], [9.608, 8.441, 6.59], [3.706, 11.251, 0.354], [0.544, 7.341, 0.604], [1.034, 5.154, 1.091], [9.478, 9.51, 1.515], [0.161, 6.039, 3.491], [2.7, 6.317, 6.041], [0.534, 8.29, 10.582], [9.048, 9.136, 5.063], [7.371, 8.322, 3.902], [9.193, 7.034, 1.31], [9.422, 0.27, 2.052], [10.543, 4.709, 0.749], [2.04, 3.796, 1.42], [2.738, 7.725, 8.395], [10.133, 10.028, 10.963], [11.24, 1.981, 4.025], [0.966, 2.879, 3.106]], "Si": [[5.142, 7.632, 3.79], [6.11, 3.654, 0.494], [8.462, 0.242, 10.022], [0.094, 3.782, 9.934], [6.969, 1.342, 7.637], [5.149, 1.021, 10.201], [3.298, 4.047, 5.512], [4.824, 2.652, 7.628], [6.93, 4.884, 8.595], [7.454, 2.995, 5.778], [10.49, 6.329, 10.251], [7.383, 0.609, 3.19], [4.915, 10.487, 7.715], [0.339, 4.191, 5.127], [2.002, 6.273, 10.243], [9.97, 5.036, 7.791], [7.672, 1.136, 0.639], [5.086, 7.534, 9.339], [4.531, 6.145, 0.861], [5.476, 1.737, 4.798], [5.661, 10.095, 10.719], [1.895, 3.735, 8.178], [3.298, 3.601, 10.442], [2.588, 5.59, 2.97], [5.198, 6.551, 6.175], [5.495, 4.613, 3.428], [9.82, 2.077, 7.633], [3.906, 5.605, 8.11], [6.229, 10.333, 4.486], [8.677, 8.747, 9.522], [7.278, 8.661, 1.556], [7.436, 6.303, 11.1], [2.367, 1.723, 6.043], [8.972, 3.55, 10.422], [7.249, 9.049, 6.819]]}}, "structure_relaxed_by_dft": {"cubic_cell_side_angstrom": 11.462, "positions_angstrom": {"C": [[4.114, 2.412, 5.927], [10.361, 4.599, 11.141], [11.329, 6.037, 8.549], [9.33, 3.024, 5.979], [3.606, 4.253, 3.761], [7.427, 2.618, 2.99], [7.599, 0.179, 4.836], [5.744, 9.335, 9.009], [3.756, 7.068, 2.492], [4.657, 2.564, 11.177], [5.962, 6.081, 4.517], [8.642, 0.703, 8.179], [8.467, 6.002, 8.386], [2.984, 5.234, 0.03], [5.577, 4.887, 1.663], [8.396, 11.308, 1.795], [9.128, 1.738, 10.952], [2.072, 4.839, 1.264], [5.832, 8.589, 0.395], [5.618, 9.586, 6.063], [5.359, 0.334, 3.551], [0.503, 7.243, 11.013], [8.699, 6.835, 9.786], [5.678, 7.176, 11.123], [5.66, 6.193, 8.075], [3.737, 3.847, 8.606], [0.066, 2.984, 3.693], [6.773, 0.238, 10.819], [6.554, 8.847, 3.33], [5.285, 0.892, 8.316], [6.654, 3.289, 7.496], [1.613, 3.434, 6.299], [3.562, 5.71, 6.306], [10.062, 4.431, 5.961], [7.056, 2.457, 1.619], [9.049, 10.022, 10.931], [8.595, 9.94, 1.053], [7.192, 9.166, 8.528], [1.603, 2.722, 9.876], [6.589, 3.207, 4.071], [8.117, 6.932, 1.307], [4.728, 8.334, 5.639], [7.215, 4.408, 10.525], [4.101, 11.051, 10.824], [1.025, 5.161, 9.036], [10.043, 3.463, 8.794], [0.986, 5.751, 4.121], [6.94, 1.151, 5.784], [3.243, 7.075, 9.135], [8.843, 8.62, 5.863]], "H": [[8.805, 11.294, 7.534], [8.499, 2.493, 3.222], [4.253, 2.092, 0.63], [8.643, 11.381, 5.035], [4.955, 8.761, 1.035], [11.119, 1.368, 7.289], [3.417, 3.319, 3.21], [8.8, 7.584, 5.506], [0.119, 7.008, 8.097], [1.084, 6.628, 4.776], [3.264, 10.687, 10.223], [4.535, 0.222, 2.849], [7.842, 6.235, 2.105], [1.607, 1.635, 9.989], [3.143, 7.938, 2.201], [3.448, 10.293, 7.623], [7.05, 6.179, 4.399], [8.135, 6.713, 7.619], [10.144, 1.629, 11.354], [9.665, 2.399, 5.14], [1.957, 0.998, 4.812], [10.76, 3.372, 3.011], [9.513, 5.128, 5.302], [2.162, 0.809, 7.202], [9.854, 9.039, 8.649], [3.672, 8.539, 5.858], [9.676, 8.683, 6.57], [3.759, 11.25, 0.384], [0.546, 7.298, 0.645], [1.024, 5.079, 1.061], [9.494, 9.51, 1.518], [0.134, 5.994, 3.462], [2.722, 6.329, 5.983], [0.525, 8.272, 10.628], [9.055, 9.263, 5.006], [7.331, 8.364, 3.947], [9.211, 7.036, 1.298], [9.333, 0.152, 2.292], [10.505, 4.687, 0.758], [2.074, 3.751, 1.43], [2.729, 7.717, 8.403], [10.149, 9.996, 10.949], [11.246, 1.972, 3.995], [0.99, 2.89, 3.113]], "Si": [[5.12, 7.626, 3.79], [6.057, 3.629, 0.497], [8.496, 0.215, 9.991], [0.089, 3.783, 9.94], [6.969, 1.332, 7.633], [5.167, 1.018, 10.215], [3.272, 4.061, 5.538], [4.829, 2.65, 7.637], [6.931, 4.874, 8.6], [7.467, 3.012, 5.794], [10.48, 6.314, 10.26], [7.167, 0.568, 3.03], [4.922, 10.483, 7.726], [0.327, 4.189, 5.124], [1.997, 6.262, 10.259], [9.983, 5.049, 7.779], [7.834, 1.158, 0.623], [5.091, 7.526, 9.349], [4.537, 6.126, 0.879], [5.434, 1.74, 4.821], [5.7, 10.088, 10.734], [1.896, 3.722, 8.185], [3.293, 3.594, 10.435], [2.57, 5.578, 2.967], [5.217, 6.565, 6.201], [5.447, 4.613, 3.438], [9.843, 2.077, 7.613], [3.896, 5.613, 8.114], [6.168, 10.34, 4.468], [8.68, 8.719, 9.526], [7.283, 8.624, 1.563], [7.422, 6.263, 11.122], [2.358, 1.724, 6.048], [8.982, 3.545, 10.389], [7.279, 9.067, 6.803]]}}, "run_times": ["melt and quenches on learned NEPs in LAMMPS, and an anneal on PET-MAD-S 1.6, 6 runs (129 to 130 atoms): 3,461 to 10,067 s each on 4 vCPUs (AMD EPYC, Intel Xeon).", "r²SCAN+rVV10 relaxation in VASP, 6 runs (129 to 130 atoms): 638 to 1,032 s each on 16 vCPUs (AMD EPYC, Intel Xeon).", "r²SCAN response to a field in VASP, 3 runs (129 to 130 atoms): 870 to 2,394 s each on 16 vCPUs (AMD EPYC, Intel Xeon).", "r²SCAN response to a field in VASP (again, by damped steps, as the Born charges had missed their sum rule), 3 runs (129 to 130 atoms): 2,387 to 9,871 s each on 16 vCPUs (AMD EPYC).", "r²SCAN+rVV10 force constants in VASP, 3 runs (129 to 130 atoms): 828 to 962 s each on 16 vCPUs (AMD EPYC).", "r²SCAN+rVV10 elastic constants in VASP, 6 runs (129 to 130 atoms): 1,174 to 1,395 s each on 16 vCPUs (AMD EPYC).", "HSE06 levels in VASP, 4 runs (129 to 130 atoms): 115 to 771 s each on 16 vCPUs (AMD EPYC, Intel Xeon).", "r²SCAN optical spectrum in VASP, 4 runs (129 to 130 atoms): 459 to 1,254 s each on 16 vCPUs (AMD EPYC).", "r²SCAN response to a field in VASP, with no result: 132 s on 16 vCPUs (AMD EPYC)."]}